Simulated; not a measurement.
{"material": "amorphous Sn₄₇In₂₃Ga₂₀Zn₁₀ oxide", "family": "amorphous oxide semiconductors", "design": {"base": "Sn", "second": "Ga", "second_percent": 20, "third": "Zn", "third_percent": 10, "fourth": "In", "fourth_percent": 23}, "nominal_atomic_percent": {"Ga": 7.45, "In": 8.57, "O": 62.76, "Sn": 17.5, "Zn": 3.72}, "method": "One cell of this glass, which learned potentials quenched from the melt and DFT then relaxed. One cell's values scatter about the glass's. Springs kept the hot anions from pairing. So fast a quench leaves more disorder than a real glass has, and the composition may really crystallise or unmix. VASP then calculated the cells in r²SCAN+rVV10 at one k-point, without spin. A cell counts as relaxed if no force is over 0.15 eV/Å. A learned potential proposes how the ions follow a strain or a field, and directions in which it slides are pinned. That can leave one cell's modulus a fifth too high. The moduli are Voigt's averages, an upper bound. Neighbours are counted within 1.32 times the cation's usual distance to its three nearest anions, and their means are over the cations. The mean bond length averages each kind of bond's median. The formation energy is from the elements' crystals and molecules, whose runs had their own cutoff and k-meshes, with no correction. The electrons' responses are plain r²SCAN's. The spectrum is of independent electrons on a finer mesh, with the empty bands raised by HSE06's shift. Tauc's line is fitted where α is 30,000 to 200,000 per cm, and no gap is given where it ends well below the cells' lowest transitions. The index is at 633 nm, from ε∞ in a finite field, with that spectrum's dispersion.", "check_against_measurements": {"summary": "Against measurements on dense films and bulk glasses of oxides and oxynitrides, this method's mean error, and its root-mean-square error in a change, were: density 1% low and 5% (45 cases); Young's modulus 18% low and 21% (29 cases); index 1% high and 3% (34 cases); dielectric constant κ 3% low and 37% (76 cases); Tauc gap 13% low and 23% (31 cases, and 1 with no value). Over amorphous materials of all sorts, they were 1% high and 2% for 50 bond lengths, and 1% high and 13% for 53 coordination numbers. No formation energy or thermal conductivity was compared.", "properties": {"density": {"bar": "met", "least_change_taken_as_resolved": "12%"}, "Young's modulus": {"bar": "missed, with an error in a change of 21% (23% among films), against a bar of 11% and 64% for predicting no change", "least_change_taken_as_resolved": "26%"}, "refractive index": {"bar": "missed, with an error in a change of 4.1% among films, against a bar of 3.5% and 19% for predicting no change", "least_change_taken_as_resolved": "7%"}, "dielectric constant κ": {"bar": "missed, with an error in a change of 37% (45% among films), against a bar of 15% and 90% for predicting no change", "least_change_taken_as_resolved": "57%"}, "mean bond length": {"bar": "missed, with an error in a change of 2.7% among films, against a bar of 2% and 22% for predicting no change", "least_change_taken_as_resolved": "4%"}, "mean coordination number": {"bar": "missed, with an error in a change of 13% (15% among films), against a bar of 10% and 69% for predicting no change", "least_change_taken_as_resolved": "17%"}}}, "atoms_in_the_cell": {"Ga": 8, "In": 8, "O": 62, "Sn": 17, "Zn": 4}, "density_g_per_cm3": 6.338, "youngs_modulus_gpa": 112.954, "mean_coordination": 5.459, "mean_bond_length_angstrom": 2.047, "formation_energy_ev_per_atom": -1.792, "bulk_modulus_gpa": 92.482, "shear_modulus_gpa": 43.563, "failures": [], "structure_from_the_learned_potential": {"cubic_cell_side_angstrom": 10.775, "positions_angstrom": {"Ga": [[6.331, 8.077, 9.491], [0.754, 7.448, 9.089], [5.968, 4.805, 8.786], [4.495, 2.378, 3.094], [6.289, 7.93, 2.121], [10.275, 0.818, 5.347], [8.689, 3.068, 9.274], [0.314, 10.314, 7.784]], "In": [[9.327, 4.372, 6.567], [0.287, 7.069, 5.933], [0.502, 8.665, 3.001], [3.297, 2.472, 9.864], [8.381, 8.716, 5.082], [7.5, 0.286, 7.556], [3.641, 7.263, 7.727], [3.448, 7.272, 3.726]], "O": [[6.026, 6.095, 10.151], [5.546, 3.003, 1.718], [5.76, 6.812, 7.789], [1.942, 6.196, 7.056], [5.166, 4.318, 7.17], [2.315, 9.378, 0.866], [7.563, 3.754, 0.39], [3.533, 9.236, 7.12], [8.225, 7.916, 9.179], [8.578, 4.04, 3.232], [1.804, 6.994, 1.955], [9.501, 8.956, 1.879], [10.049, 3.32, 10.554], [4.684, 0.724, 10.605], [2.969, 2.944, 5.656], [0.296, 4.092, 2.268], [1.948, 10.413, 3.386], [0.386, 4.826, 5.471], [10.56, 5.883, 9.265], [4.744, 0.576, 2.773], [1.126, 0.144, 6.194], [10.126, 3.234, 8.063], [3.92, 5.646, 1.259], [4.267, 1.465, 8.165], [7.069, 9.29, 3.149], [7.501, 4.618, 5.481], [10.37, 0.299, 9.284], [2.263, 3.446, 8.316], [9.406, 10.607, 6.77], [9.809, 7.412, 4.183], [4.286, 0.632, 5.414], [2.148, 1.246, 0.611], [2.046, 4.065, 0.087], [2.585, 5.358, 3.831], [4.116, 6.273, 5.594], [7.447, 1.752, 9.162], [1.716, 8.188, 4.748], [2.788, 2.894, 2.666], [6.889, 9.865, 5.867], [7.015, 8.429, 0.524], [2.16, 10.466, 9.051], [6.175, 9.844, 8.641], [5.394, 3.154, 4.484], [4.462, 8.196, 1.995], [5.22, 3.531, 10.025], [4.445, 8.435, 9.791], [7.808, 4.559, 8.444], [0.423, 1.899, 4.108], [6.546, 6.098, 2.388], [9.193, 6.478, 6.663], [9.694, 10.252, 4.112], [6.971, 7.132, 4.78], [10.586, 0.515, 1.57], [4.304, 9.001, 4.499], [2.436, 6.867, 9.546], [6.66, 1.884, 6.407], [9.165, 6.243, 1.292], [7.736, 0.659, 0.865], [7.337, 1.036, 3.676], [0.468, 8.446, 7.591], [9.224, 2.494, 5.485], [0.068, 8.494, 10.445]], "Sn": [[1.394, 1.395, 2.508], [4.695, 2.383, 6.441], [3.208, 7.566, 0.495], [5.795, 4.879, 0.959], [7.393, 2.757, 4.663], [9.283, 4.29, 1.336], [0.742, 4.12, 9.311], [2.73, 10.023, 5.337], [4.179, 10.309, 8.777], [6.028, 5.886, 5.99], [6.379, 1.861, 0.141], [8.644, 10.726, 2.413], [0.883, 10.513, 10.654], [2.149, 4.814, 1.945], [8.983, 7.937, 0.272], [5.75, 10.424, 4.314], [2.452, 4.769, 5.774]], "Zn": [[3.768, 10.537, 1.363], [10.495, 3.662, 4.081], [8.195, 6.022, 3.649], [8.749, 6.276, 8.498]]}}, "structure_relaxed_by_dft": {"cubic_cell_side_angstrom": 10.755, "positions_angstrom": {"Ga": [[6.313, 8.061, 9.478], [0.75, 7.438, 9.052], [5.961, 4.781, 8.765], [4.491, 2.369, 3.096], [6.273, 7.911, 2.135], [10.257, 0.82, 5.336], [8.693, 3.027, 9.264], [0.31, 10.295, 7.768]], "In": [[9.303, 4.368, 6.573], [0.292, 7.049, 5.893], [0.518, 8.651, 2.971], [3.285, 2.48, 9.84], [8.396, 8.689, 5.121], [7.48, 0.275, 7.544], [3.639, 7.254, 7.711], [3.45, 7.247, 3.74]], "O": [[6.026, 6.078, 10.13], [5.553, 2.995, 1.719], [5.762, 6.819, 7.776], [1.933, 6.194, 7.045], [5.148, 4.315, 7.148], [2.271, 9.351, 0.886], [7.561, 3.743, 0.372], [3.525, 9.227, 7.106], [8.212, 7.917, 9.16], [8.56, 4.003, 3.216], [1.77, 6.952, 1.93], [9.491, 8.942, 1.863], [10.058, 3.295, 10.542], [4.66, 0.708, 10.596], [2.961, 2.916, 5.62], [0.303, 4.069, 2.26], [1.958, 10.424, 3.376], [0.377, 4.816, 5.48], [10.524, 5.876, 9.254], [4.763, 0.569, 2.757], [1.134, 0.166, 6.186], [10.135, 3.218, 8.046], [3.919, 5.631, 1.263], [4.244, 1.467, 8.15], [7.071, 9.276, 3.144], [7.496, 4.621, 5.472], [10.329, 0.331, 9.26], [2.283, 3.498, 8.265], [9.379, 10.556, 6.75], [9.795, 7.383, 4.149], [4.286, 0.641, 5.394], [2.121, 1.26, 0.59], [2.054, 4.07, 0.077], [2.56, 5.346, 3.85], [4.117, 6.26, 5.595], [7.424, 1.732, 9.142], [1.717, 8.189, 4.727], [2.791, 2.895, 2.646], [6.87, 9.829, 5.872], [7.0, 8.406, 0.531], [2.137, 10.425, 9.035], [6.154, 9.827, 8.64], [5.391, 3.171, 4.477], [4.439, 8.183, 1.993], [5.203, 3.516, 10.001], [4.417, 8.415, 9.782], [7.806, 4.532, 8.417], [0.412, 1.913, 4.095], [6.53, 6.073, 2.395], [9.168, 6.493, 6.645], [9.691, 10.213, 4.108], [6.958, 7.141, 4.757], [10.543, 0.537, 1.572], [4.306, 8.983, 4.49], [2.426, 6.836, 9.526], [6.649, 1.876, 6.393], [9.146, 6.22, 1.297], [7.733, 0.671, 0.871], [7.338, 1.034, 3.681], [0.469, 8.429, 7.547], [9.202, 2.48, 5.504], [0.055, 8.496, 10.402]], "Sn": [[1.381, 1.417, 2.493], [4.69, 2.383, 6.43], [3.183, 7.546, 0.498], [5.79, 4.864, 0.956], [7.386, 2.76, 4.657], [9.271, 4.266, 1.329], [0.75, 4.127, 9.286], [2.731, 10.016, 5.322], [4.162, 10.291, 8.773], [6.033, 5.899, 5.978], [6.355, 1.841, 0.14], [8.619, 10.692, 2.422], [0.856, 10.505, 10.635], [2.15, 4.804, 1.952], [8.966, 7.913, 0.271], [5.753, 10.399, 4.312], [2.442, 4.735, 5.799]], "Zn": [[3.746, 10.492, 1.391], [10.465, 3.673, 4.079], [8.206, 6.027, 3.634], [8.712, 6.267, 8.482]]}}, "run_times": ["melt and quench on the learned potential PET-MAD-S 1.6 (with VASP's single points, to correct its pressure), 6 runs (99 to 102 atoms): 2,412 to 5,250 s each on 16 vCPUs (AMD EPYC, Intel Xeon).", "r²SCAN+rVV10 relaxation in VASP, 6 runs (99 to 102 atoms): 599 to 6,160 s each on 16 vCPUs (AMD EPYC, Intel Xeon).", "r²SCAN response to a field in VASP, 4 runs (99 to 102 atoms): 2,152 to 3,444 s each on 16 vCPUs (AMD EPYC).", "r²SCAN+rVV10 force constants in VASP, 4 runs (99 to 102 atoms): 1,323 to 2,467 s each on 16 vCPUs (AMD EPYC, Intel Xeon).", "r²SCAN+rVV10 elastic constants in VASP, 5 runs (99 to 102 atoms): 1,719 to 3,426 s each on 16 vCPUs (AMD EPYC, Intel Xeon).", "HSE06 levels in VASP, 4 runs (99 to 102 atoms): 346 to 468 s each on 16 vCPUs (AMD EPYC).", "r²SCAN optical spectrum in VASP, 4 runs (99 to 102 atoms): 1,117 to 1,447 s each on 16 vCPUs (AMD EPYC, Intel Xeon).", "r²SCAN+rVV10 elastic constants in VASP, with no result: 3,103 s on 16 vCPUs (AMD EPYC)."]}